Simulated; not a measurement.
{"formula": "HfGeTe3", "space_group": "Pnma", "property": "relaxed structure and formation energy", "method": {"name": "r²SCAN+rVV10", "program": "dft", "known_error": "On crystals of molecules or chains in our tests, it missed measured formation enthalpies by 0.07 eV per atom and volumes by 3% on average. Its competing phases and elements may have used any of our builds. Put on one zero, their energies agreed within 0.13 meV per atom in nine of ten, but about one magnetic run in fifty ended in another state."}, "notes": ["A learned potential took the relaxation's first steps, and DFT finished it. No distortion of lower symmetry was looked for, except any that an order of spins or orbitals brings, so the crystal may be unstable against one.", "The values with spin–orbit coupling rest on a further run, with no atom moved. All the others leave it out.", "The hull is built from a list of measured and predicted phases of these elements, in the same method. Most of those were relaxed by a learned potential and then loosely by DFT, which in a few left the potential's cell as it was.", "In our tests the cohesive energies of 22 transition metals missed by 0.4 eV per atom on average, and a compound carries its elements' errors in proportion.", "A label such as Te1 counts that element's sites, in the structure's order.", "The formation energy is relative to hcp Hf, diamond Ge and trigonal Te.", "Our list of phases has no other structure of this formula, so none was compared.", "Its band edges weren't searched for again with spin–orbit coupling, so its gap with that may be too wide. Its two gaps alone don't show whether spin–orbit coupling has inverted the bands.", "With spin–orbit coupling a gap in r²SCAN+rVV10 is usually too narrow, unless the bands are inverted, so it needn't be nearer the real one than the gap without."], "caution": "Some of these results are doubtful; see the notes after them.", "values": {"formation_energy_eV_per_atom": -0.576, "energy_above_hull_meV_per_atom": 40, "cohesive_energy_eV_per_atom": 4.23, "band_gap_eV": 0.29, "gap_is_direct": true, "least_direct_gap_eV": 0.29, "density_g_per_cm3": 6.65, "volume_Å3_per_atom": 31.64, "magnetic_order": "none", "formation_energy_with_spin_orbit_eV_per_atom": -0.569, "band_gap_with_spin_orbit_eV": 0.13, "least_direct_gap_with_spin_orbit_eV": 0.13, "dimensions_of_bonding": 1, "is_polar": false, "nearest_neighbours_Å": {"Ge–Te": 2.75, "Hf–Te": 2.87}, "neighbours": {"Hf": "6 Te (2 at 2.87, 2 at 2.88 and 2 at 2.89 Å) [HfTe₆ octahedron, angles 86 to 92°]", "Ge": "3 Te (2 at 2.75 and 1 at 2.78 Å) [GeTe₃ trigonal pyramid]", "Te1": "3 Hf (1 at 2.87 and 2 at 2.88 Å)", "Te2": "1 Ge at 2.78 Å and 2 Hf at 2.89 Å", "Te3": "2 Ge at 2.75 Å and 1 Hf at 2.87 Å"}, "shortest_distances_of_other_pairs_Å": {"Hf–Ge": 3.82}, "lowest_mixture_of_other_formulas": [{"formula": "HfTe2", "space_group": "P-3m1", "share_of_atoms": 0.6, "formation_energy_eV_per_atom": -0.981, "structure_is_from": "the Materials Project"}, {"formula": "GeTe", "space_group": "R-3m", "share_of_atoms": 0.4, "formation_energy_eV_per_atom": -0.069, "structure_is_from": "Alexandria"}], "energy_above_that_mixture_meV_per_atom": 40}, "structure": {"cell": {"a": 10.42, "b": 4.002, "c": 15.173}, "sites": [["Hf", "4c", 0.1562, 0.25, 0.0441], ["Ge", "4c", 0.0696, 0.25, 0.646], ["Te", "4c", 0.0119, 0.25, 0.8828], ["Te", "4c", 0.1698, 0.25, 0.4763], ["Te", "4c", 0.2779, 0.25, 0.2135]], "relaxed_in": "r²SCAN+rVV10", "before_relaxation": {"source": "a calculated one from the Alexandria database", "space_group": "Pnma", "cell": {"a": 10.58, "b": 4.045, "c": 15.819}, "sites": [["Hf", "4c", 0.1543, 0.25, 0.0406], ["Ge", "4c", 0.0656, 0.25, 0.6233], ["Te", "4c", 0.0071, 0.25, 0.8855], ["Te", "4c", 0.1803, 0.25, 0.4658], ["Te", "4c", 0.2919, 0.25, 0.1975]]}}, "notes_on_the_results": {"notes": ["With a gap as narrow as this crystal's, r²SCAN+rVV10 can put the wrong valley lowest, as it does in Ge.", "Through its 6 Te, Hf shares edges with 4 Hf and 2 Ge. Through its 3 Te, Ge shares edges with 2 Hf, and corners with 2 Ge (Ge–Te–Ge 93°).", "The strongest bonds, judged by their lengths, form chains, and the shortest contact between those is Ge–Te at 3.64 Å.", "No moments survive from a start with parallel spins.", "The band gap is direct, at Γ.", "In r²SCAN+rVV10, a gap as narrow as this crystal's is often half the real one, or less."]}, "run_times": {"relaxation_and_ground_state": ["The learned potential PET-MAD, first guess at the structure, which DFT may not use (20 atoms): 10 s on 4 vCPUs (Intel Xeon).", "r²SCAN+rVV10 single point, 5 runs (20 atoms): from 14 s (20 k-points, light settings) to 83 s (64 k-points) on 4 vCPUs, summing to 3.0 min.", "r²SCAN+rVV10 relaxation (20 atoms, 36 k-points, 8 steps): 73 s on 4 vCPUs (Intel Xeon 6975P-C).", "r²SCAN+rVV10 relaxation (20 atoms, 60 k-points, 2 steps): 18 s on 16 vCPUs (AMD EPYC).", "r²SCAN+rVV10 single point with band energies, 2 runs (20 atoms, 32 k-points): 43 s (bands at 5 k-points) and 78 s (bands at 64 k-points) on 4 vCPUs.", "r²SCAN+rVV10+SOC single point with band energies (20 atoms, 20 k-points, bands at 10 k-points): 35 s on 16 vCPUs (AMD EPYC).", "Together these used 40 vCPU-minutes."]}}